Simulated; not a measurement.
{"formula": "Sr3CaCoO6", "space_group": "R-3c", "property": "Bader charges", "method": {"name": "r²SCAN+U (U = 2.3 eV on Co), with Bader's analysis of the density", "program": "our DFT code", "known_error": "In our tests on over 100 crystals, our DFT code's and VASP's mean charges of an element differed by 0.01 e in the median, and by about 0.3 e at most, in perchlorates, where our DFT code's match a calculation with all the electrons."}, "notes": ["A Bader charge is not an oxidation state: in a salt it's usually smaller, and in an alloy it also counts how the atoms share the space.", "Our own script averages the atoms' charges, and gives any maximum of the density on a bond between two like atoms of a non-metal or metalloid to those atoms.", "The remaining notes are on the crystal's structure and ground state.", "In our tests on oxides, the gap in r²SCAN with a U missed measured ones by 0.5 eV on average, and was about as often too wide as too narrow.", "r²SCAN+U can choose the wrong magnetic order, or give one to a crystal that really has none."], "caution": "The crystal's structure or ground state is in some doubt; see the notes after the results.", "values": {"mean_charges_e": {"Sr": 1.58, "Ca": 1.51, "Co": 1.59, "O": -1.31}, "mean_basin_volumes_Å3": {"Sr": 16.2, "Ca": 11.7, "Co": 7.0, "O": 13.9}}, "structure": {"cell": {"a": 9.596, "c": 11.311}, "sites": [["Sr", "18e", 0.3661, 0, 0.25], ["Ca", "6a", 0, 0, 0.25], ["Co", "6b", 0, 0, 0], ["O", "36f", 0.0219, 0.1734, 0.3991]], "relaxed_in": "r²SCAN+U (U = 2.3 eV on Co)", "starting_structure": "a guess, made by putting other elements into another crystal's structure, and relaxing or resizing it with learned potentials"}, "ground_state": {"method": "r²SCAN+U", "program": "our DFT code", "energy_above_hull_meV_per_atom": 0, "magnetic_order": "ferromagnetic", "kind_of_order_is_decided_in_this_method": false}, "notes_on_the_results": {"notes": ["The remaining notes are on the crystal's structure and ground state.", "The magnetic order is undecided, since the lowest states are too close to rank with confidence.", "The gap depends on the order: in r²SCAN+U and on the same k-points, another state, with opposed spins and no net moment, has a gap that is 0.11 eV wider."]}, "run_times": {"this_property": ["Our DFT code, r²SCAN+U single point with Bader charges (22 atoms, 128 k-points, spin-polarised): 70 s on 16 vCPUs (AMD EPYC)."]}}